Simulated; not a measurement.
{"formula": "Cu2Cr3HfS8", "space_group": "Pmna", "property": "lattice thermal conductivity", "of": {"temperature_K": 300}, "method": {"name": "the phonons' Boltzmann equation with three-phonon, four-phonon and isotope scattering but none by electrons or spins, and wave-like tunnelling between branches, on forces from r²SCAN", "program": "The DFT code, phono3py 4.13 and FourPhonon 1.3, with our own scripts for the force constants", "known_error": "In our test on six metals, against the lattice's part in published calculations that have the electrons' scattering, three came within 15% and three were about 2 to 4 times too high, and four carbides and nitrides that we checked for their high values were 4 to 9 times too high."}, "notes": ["The crystal is taken as perfectly ordered, and any mixing of its elements on one kind of site, as in a solid solution, would usually lower the conductivity, and greatly if their masses differ widely.", "The conductivity is a mean over directions, for the perfect lattice as it is at 0 K, whether or not that survives to this temperature.", "The force constants were fitted to the forces in 50 randomly displaced supercells, without the long-range forces of Born charges, which need a gap.", "The forces are those of the ferromagnetic state that was calculated, at 0 K. Heat that the spins carry is left out, and so is their scattering of phonons. That scattering would lower the lattice's part, above all where the spins are disordered.", "In r²SCAN the crystal has no gap, or one of under 0.1 eV. Heat that electrons carry, which is most of a good metal's, is left out, and so is their scattering of phonons. In our test, InAs, InSb and black phosphorus, whose calculated gaps are under 0.1 eV, came within 13% of their measured conductivities. Cu, TiC and θ-TaN came within 15% of the lattice's part in published calculations that have that scattering, but W was 4 times as high. Al was about 2 to 3.5 times as high as published even without it. TiN, HfN, TaC and NbC, which were checked for their high values, were 4 to 9 times as high as published lattice parts.", "The strongest bonds set the cubic forces' share, which says little of a loosely held atom.", "The carriers' medians are weighted by the heat that each mode carries, and that of the free path needn't be the product of the other two. These medians follow whichever modes still carry the heat, so more scattering can raise them.", "Branches are counted from the lowest at each wavevector.", "The phonons' mesh has 245 wavevectors, and a listed mode's share of the heat is that of all its equivalent wavevectors together. The modes nearest Γ also stand for the longer waves that the mesh misses, so their shares, and those of the lowest frequencies, depend on the mesh.", "Tunnelling between branches is in the conductivity, and is left out of the shares of the heat and of the medians.", "An element's sites are numbered in the order in which the structure lists them.", "The heat capacity and the diffusivity too are the vibrations' alone.", "The supercells' electrons are smeared by 0.2 eV, which weakens any anomaly that comes from the Fermi surface.", "Wavevectors q are in the reciprocal axes of the conventional cell.", "The values leave out spin–orbit coupling.", "The remaining notes are on the crystal's structure and ground state.", "Without a U, r²SCAN can turn an insulating sulfide or selenide with moments into a metal, as r²SCAN did GaV₄S₈ in our tests, though most such metals had no gap in HSE06 either.", "r²SCAN can give a metal moments that are too large, or that the real one lacks, and can choose the wrong order."], "caution": "Some of these results are doubtful; see the notes after them.", "structure": {"cell": {"a": 7.101, "b": 7.036, "c": 9.983}, "sites": [["Cu", "4h", 0, 0.2369, 0.3737], ["Cr", "2a", 0, 0, 0], ["Cr", "4g", 0.25, 0.748, 0.25], ["Hf", "2d", 0, 0.5, 0], ["S", "4h", 0, 0.0215, 0.7603], ["S", "4h", 0, 0.488, 0.747], ["S", "8i", 0.2429, 0.2387, 0.9916]], "relaxed_in": "r²SCAN", "starting_structure": "a guess, made by putting other elements into another crystal's structure, and relaxing or resizing it with learned potentials"}, "values": {"conductivity_W_per_m_K": 7.8, "conductivity_by_axis_W_per_m_K": {"a": 8.2, "b": 7.1, "c": 8.1}, "isotopically_pure_conductivity_W_per_m_K": 7.8, "conductivity_in_100_nm_grains_W_per_m_K": 2.9, "conductivity_by_axis_within_one_100_nm_grain_W_per_m_K": {"a": 3.4, "b": 2.5, "c": 2.9}, "frequency_below_which_heat_is_carried_in_100_nm_grains_cm-1": {"50%": 52, "90%": 157}, "percent_of_heat_by_the_lowest_three_branches_in_100_nm_grains": 63, "lattice_thermal_diffusivity_mm2_per_s": 3.8, "isochoric_heat_capacity_MJ_per_m3_K": 2.07, "heat_carriers": {"median_free_path_nm": 260, "median_speed_km_per_s": 2.6, "median_lifetime_ps": 77, "percent_of_heat_capacity_that_carries_half_the_heat": 0.27}, "frequency_below_which_heat_is_carried_cm-1": {"50%": 37, "90%": 94}, "percent_of_heat_by_frequency_cm-1": {"0 to 40": 58, "40 to 60": 28, "60 to 80": 4, "80 to 100": 2, "100 to 120": 3, "120 to 140": 1, "140 to 160": 2, "over 160": 3}, "percent_of_heat_by_branch": {"1": 30, "2": 36, "3": 20, "4": 2, "5": 1, "6": 0, "7 to 84": 11}, "modes_that_carry_the_most_heat": [{"branch": 2, "at": "q = (0, 0, 1/5)", "equivalent_wavevectors": 2, "frequency_cm-1": 20, "speed_km_per_s": 2.9, "lifetime_ps": 290, "percent_of_heat": 4.2}, {"branch": 2, "at": "q = (1/7, 1/7, 1/5)", "equivalent_wavevectors": 8, "frequency_cm-1": 34, "speed_km_per_s": 2.8, "lifetime_ps": 110, "percent_of_heat": 4.2}, {"branch": 2, "at": "q = (1/7, 0, 0)", "equivalent_wavevectors": 2, "frequency_cm-1": 20, "speed_km_per_s": 3.0, "lifetime_ps": 290, "percent_of_heat": 4.1}, {"branch": 1, "at": "q = (0, 0, 1/5)", "equivalent_wavevectors": 2, "frequency_cm-1": 20, "speed_km_per_s": 2.9, "lifetime_ps": 280, "percent_of_heat": 3.9}, {"branch": 3, "at": "q = (0, 1/7, 0)", "equivalent_wavevectors": 2, "frequency_cm-1": 37, "speed_km_per_s": 5.2, "lifetime_ps": 81, "percent_of_heat": 3.7}, {"branch": 3, "at": "q = (1/7, 0, 0)", "equivalent_wavevectors": 2, "frequency_cm-1": 37, "speed_km_per_s": 5.2, "lifetime_ps": 79, "percent_of_heat": 3.5}, {"branch": 2, "at": "q = (1/7, 1/7, 0)", "equivalent_wavevectors": 4, "frequency_cm-1": 28, "speed_km_per_s": 2.8, "lifetime_ps": 160, "percent_of_heat": 3.4}, {"branch": 3, "at": "q = (0, 0, 1/5)", "equivalent_wavevectors": 2, "frequency_cm-1": 35, "speed_km_per_s": 5.0, "lifetime_ps": 82, "percent_of_heat": 3.3}], "heat_capacity_weighted_anharmonic_linewidth_percent_of_frequency": 1.3, "cubic_forces_at_classical_thermal_displacements_percent_of_harmonic": 18, "four_phonon_percent_of_heat_carrying_phonons_scattering": 6, "tunnelling_percent_of_conductivity": 2}, "ground_state": {"method": "r²SCAN", "program": "dft", "energy_above_hull_meV_per_atom": 0, "magnetic_order": "ferromagnetic"}, "notes_on_the_results": {"notes": ["Its phonons live so long that scattering by electrons, which is left out, may well dominate. So the conductivity may be several times too high, and fall too fast with temperature.", "The conductivity would be 7% higher without four-phonon scattering, and unchanged in the relaxation-time approximation.", "Our own correction for the longest sound waves, which phono3py's mesh samples poorly, gives 22% of the conductivity.", "The grains' walls are taken to scatter every phonon. The conductivity in grains includes 0.19 W/(m K) of tunnelling, which was calculated again with the walls' scattering added to the modes' widths. The values by axis within one grain include tunnelling.", "By the fitted force constants, the lowest optical mode at Γ is 65 cm⁻¹, moving the atoms mostly along a, with 68% of its kinetic energy on Hf, 18% on Cu and 13% on S (13% on S3); and the lowest mode of the waves that double the cell, at q = (0, 0, 1/2), is 46 cm⁻¹, moving the atoms mostly along b, with 37% of its kinetic energy on Hf, 29% on S (17% on S3), 18% on Cr (11% on Cr2) and 16% on Cu. A mode can be low because its atoms are heavy, so these shares needn't show which atom is held most loosely.", "A separate calculation of its harmonic spectrum, by frozen waves, found no imaginary mode at its own wavevectors.", "The remaining notes are on the crystal's structure and ground state.", "The ground state's Fermi level lies about 0.4 eV below a gap of about 0.3 eV, with 2 holes between them for every 28 atoms."]}, "run_times": {"this_property": ["Drawing of randomly displaced supercells: 2 s on 4 vCPUs (AMD EPYC).", "r²SCAN single point, 54 runs (spin-polarised): from 75 s (84 atoms, 12 k-points) to 7.6 min (140 atoms, 20 k-points) on 16 vCPUs (AMD EPYC), summing to 3.2 h.", "phono3py and FourPhonon, phonon Boltzmann transport with three-phonon scattering and randomly sampled four-phonon processes, after a fit of force constants to given forces (28 atoms, 245 three-phonon q-points): 5.9 min on 16 vCPUs (AMD EPYC).", "Together these used 53 vCPU-hours."]}}